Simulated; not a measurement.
{"formula": "Dy2CdGe2", "space_group": "P4/mbm", "property": "Bader charges", "method": {"name": "r²SCAN, with Bader's analysis of the density", "program": "our DFT code", "known_error": "In our tests on ten compounds of lanthanides with 4f in the core, our DFT code's charge on the lanthanide was 0.03 to 0.08 e higher than VASP's, and no other element's differed by more."}, "notes": ["A Bader charge is not an oxidation state: in a salt it's usually smaller, and in an alloy it also counts how the atoms share the space.", "Our own script averages the atoms' charges, and gives any maximum of the density on a bond between two like atoms of a non-metal or metalloid to those atoms.", "Electrons between the atoms, as in an electride, count as an atom's unless the density has a maximum there.", "The remaining notes are on the crystal's structure and ground state.", "Dy is calculated as trivalent, with its 4f electrons held in the core, so their moment and levels are left out. Its PAW file is pslibrary's, regenerated with an added f projector that was set by agreement with VASP."], "values": {"mean_charges_e": {"Dy": 1.48, "Cd": -0.38, "Ge": -1.29}, "mean_basin_volumes_Å3": {"Dy": 17.9, "Cd": 25.1, "Ge": 24.8}}, "structure": {"cell": {"a": 7.285, "c": 4.167}, "sites": [["Dy", "4g", 0.1789, 0.6789, 0], ["Cd", "2b", 0, 0, 0.5], ["Ge", "4h", 0.3792, 0.8792, 0.5]], "relaxed_in": "r²SCAN", "starting_structure": "a calculated one from the Materials Project"}, "ground_state": {"method": "r²SCAN", "program": "our DFT code", "energy_above_hull_meV_per_atom": 0, "magnetic_order_without_4f_moments": "none"}, "run_times": {"this_property": ["Our DFT code, r²SCAN single point with Bader charges (10 atoms, 384 k-points): 30 s on 4 vCPUs (AMD EPYC)."]}}